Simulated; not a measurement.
{"formula": "MgCdS2", "space_group": "Pna2_1", "property": "spin–orbit splittings at the band edges", "method": {"name": "r²SCAN with spin–orbit coupling", "program": "dft", "known_error": "In our tests on 11 semiconductors with no atom heavier than tellurium, r²SCAN's split-off energies were typically 5% under the measured ones (in Carrier and Wei, arXiv:cond-mat/0403409), while its gaps are usually too narrow, and its spin splittings have had only one test against measurement (Sakano et al., arXiv:1205.3005)."}, "notes": ["The bands, and so the gap, were made self-consistent with spin–orbit coupling, with no atom moved.", "The remaining notes are on the crystal's structure and ground state.", "The gap in r²SCAN is typically 20 to 30% too narrow, by our tests."], "values": {"r²SCAN_gap_without_the_coupling_eV": 2.81, "r²SCAN_gap_with_the_coupling_eV": 2.79, "valence_top_at": "Γ", "conduction_bottom_at": "Γ", "valence_split_off_energy_eV": 0.064, "valence_spin_splitting_meV": 0, "valence_spin_splitting_coefficient_α_eV_Å": 0.07, "conduction_spin_splitting_meV": 0, "conduction_spin_splitting_coefficient_α_eV_Å": "under 0.05"}, "structure": {"cell": {"a": 7.085, "b": 8.175, "c": 6.623}, "sites": [["Mg", "4a", 0.0823, 0.1255, 0], ["Cd", "4a", 0.0853, 0.6244, 0.0002], ["S", "4a", 0.0766, 0.1184, 0.37], ["S", "4a", 0.0893, 0.6317, 0.3858]], "relaxed_in": "r²SCAN", "starting_structure": "a calculated one from the Alexandria database"}, "ground_state": {"method": "r²SCAN", "program": "dft", "energy_above_hull_meV_per_atom": 11, "magnetic_order": "none"}, "notes_on_the_results": {"notes": ["Without the coupling, the valence edge at Γ has three levels within 13 meV. With it, the second pair of levels there lies 9.7 meV lower than the first, and the third 69 meV lower. That fits one threefold level which the crystal field has split, with a split-off energy of 64 meV, though the levels' orbitals weren't examined.", "Without the coupling, the conduction edge isn't a threefold level that lies clear of the other bands, so it gets no split-off energy.", "Spins at the valence edge: the band's two branches lie within 1 meV of each other. Near Γ they part by 2αk, with a linear coefficient α of 0.07 eV Å across [0 0 1] and next to nothing along it. The spins circle round the point at right angles to k, in Rashba's pattern. Their component along any one axis makes up at most 65% of their squared length, with each direction of k weighted by its splitting squared. But the spin–orbit field that splits the branches keeps less to one axis than the spins do, since they follow it more fully along some axes than along others. The field's share, which is the largest α² over the sum of α² along α's three principal axes, is 52%, and counts as the overall share. Rashba's pattern makes up 98% of the spins' squared length, with the same weights.", "Spins at the conduction edge: the band's two branches lie within 1 meV of each other. Near Γ they have no splitting that is linear in k, or one with a coefficient under 0.05 eV Å. The fit gives about 0.005, which is too small to be resolved here."]}, "run_times": {"this_property": ["r²SCAN+SOC single point with band energies (16 atoms, 36 k-points, with a search for the band edges over many further k-points): 83 s on 16 vCPUs (AMD EPYC)."]}}